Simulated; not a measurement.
{"property": "core-level binding energies and their shifts (XPS)", "surface": "hydroxylated α-Al₂O₃(0001), with 15.3 bridging OH per nm²", "species": "What this step leaves on the surface.", "step": "First ligand exchange, on hydroxylated α-Al₂O₃(0001), with 15.3 bridging OH per nm²: WF₆ binds at O–H and loses F as HF", "equation": "O–H* + WF₆ → O–WF₅* + HF", "notation": "A star marks what is bound to the surface.", "molecules": ["WF₆, tungsten hexafluoride", "HF, hydrogen fluoride"], "structure_from": "r²SCAN+rVV10 in our DFT code relaxed it, after a search with a learned potential. In that functional the step's energy is -0.55 eV, where a negative one is downhill. That doesn't show that the step occurs, and the product may have lower forms.", "series": ["Core levels after a step on several surfaces: WF₆ binds at X–H and loses F as HF, changing the surface", "Core levels after a step on hydroxylated α-Al₂O₃(0001), with 15.3 bridging OH per nm²: MF₆ binds at O–H and loses F as HF, changing the central atom M", "Core levels after a step on hydroxylated α-Al₂O₃(0001), with 15.3 bridging OH per nm²: WL₆ binds at O–H and loses L as HL, changing the ligand L", "Core levels after a step on hydroxylated α-Al₂O₃(0001), with 15.3 bridging OH per nm²: WF₆ loses one F after another, the first as it arrives from the gas, changing the number of ligands already lost"], "slab": "The slab was cut from the bulk crystal, with 4 Al–O₃–Al layers, of which the lowest is held. Each outer Al was replaced by three H. Its back is bare and relaxed. Here its cell has 49 Al, 84 O, 20 H, W and 5 F in all, on 1.37 nm², which makes 0.73 of the added species per nm².", "definition": "A binding energy is the energy that takes one electron out of that atom's core shell, with the other electrons relaxed and the nuclei held, as in the main line of an X-ray photoelectron spectrum (XPS). It counts from the clean face's vacuum level, with the substrate's own lines held where they are on the clean face, as spectra are aligned in practice. A measured spectrum counts from the sample's Fermi level, and so lies several eV lower, so it's the distances between the lines here, the substrate's included, that compare with one. A shift is this line less the other, so that a positive one is a higher binding energy. Its initial-state part is the change in the depth of the shell's Kohn–Sham level without a hole, and its final-state part is the rest, which is negative where the hole is better screened. Satellites, multiplets and vibrations are left out.", "method": "Plane-wave PAW DFT in VASP 6.6.1, in r²SCAN, HSE06 and PBEsol, all on that one structure, with a cutoff of 450 eV, real-space projectors, Gaussian smearing of 0.05 eV, the Γ point, and the Coulomb kernel cut off across the vacuum. The PAW files are Al_GW, O, H, W_sv_GW and F. Each energy is the difference of two self-consistent total energies, with and without the hole (ΔSCF). The hole is spherical and has no spin, and the rest of the core is frozen. The runs have no spin. The electron leaves the slab. Our own classical correction turns the thin slab, with a hole in every cell, into a thick solid with one hole. It treats the hole as a charge in a layered dielectric (after Komsa and Pasquarello, Phys. Rev. Lett. 110, 095505, 2013), whose permittivity is the slab's own answer to a field in r²SCAN. With a hole the bands' fillings are held, with few or no empty bands, so VASP's warnings of too few bands and of their order are expected. The energy is minimised until a step gains under 3 meV, or for at most 16 steps (twice, if those still gain over 30), in PBEsol from the ground state's orbitals, and then in each other functional from the last one's. That aims at the state which grows out of the ground state, though where the hole pulls an empty level down, electrons can drift into it. Charges are Bader's, from critic2, and count the hole's own. They're only a rough guide to a shift, since a hole makes its atom's basin swell, and the border between two atoms of one element moves easily. So a species' gain of Bader electrons overstates what the hole draws from the slab, most of all where its atom is bonded to the surface. A bond here is a distance within about 0.4 Å of the sum of two covalent radii.", "scale": "The calculation gives only differences, so each functional is made to match one measured line of each element, which no shift depends on: W 4f7/2 at 31.4 eV from the Fermi level in tungsten (as given by the X-Ray Data Booklet), with HSE06 made to match r²SCAN on a smaller cell of it; F 1s at 694.31 eV in HF gas (as given by Beach, 1985); O 1s at 539.9 eV in H2O gas (as given by Ozaki et al., 2016); Al 2p3/2 at 72.7 eV from the Fermi level in aluminium (as given by Preobrajenski et al., 2021), with HSE06 made to match r²SCAN on AlCl3 gas instead. ", "known_errors": "Our lab check was on OH, water and small molecules on oxides, half of them on TiO₂. r²SCAN missed 14 measured shifts between two lines of one element in one sample by 0.30 eV on average, or 11% of their mean size (HSE06 by 0.31 eV and PBEsol by 0.29 eV), and by 1.1 at most, and had the right sign in 14 of the 14 of 0.2 eV or more. It missed 4 distances between lines of unlike elements by 0.34 eV on average, or 0.16% (HSE06 by 0.26 eV and PBEsol by 0.53 eV), and by 0.5 at most. That met our own marks. It had no case like this one, with such a species on this sort of substrate, so these values' errors may be larger. A transition metal's own line in a compound is less sure: r²SCAN missed 6 measured shifts of Ti, Cr, Fe and Co between gases by 0.45 eV on average, or 18% (HSE06 by 0.30 eV). The scale of W and Al is set in a metallic crystal, and carries over to other materials less well. On such scales r²SCAN's binding energies of gases were off from measurements by -0.1 to +0.1 eV for Sn, -1.2 to -0.3 eV for Ti, -1.1 to -0.3 eV for Cr, +0.3 to +0.4 eV for Fe and +0.2 to +0.9 eV for Co (at most 0.3%), and no other element was tested. A distance between such a line and another element's has that error too, and shifts between like compounds should be surer. On the molecules by which we chose the PAW files, r²SCAN's shifts differed on average from those of all-electron PySCF, whose whole core relaxes, by 0.07 eV for W (1%; 4 molecules; 0.03 eV in the final-state part alone), 0.03 eV for F (3%; 8 molecules; 0.01 eV in the final-state part alone), 0.03 eV for O (2%; 8 molecules; 0.05 eV in the final-state part alone) and 0.15 eV for Al (6%; 6 molecules; 0.09 eV in the final-state part alone). In tests on a few insulators and semiconductors, a line moved by 0.03 eV on average and 0.16 at most with the holes twice as far apart, at the same coverage (21 holes, in PBEsol); by 0.03 eV on average and 0.10 at most with a thicker slab (9 holes, in PBEsol); by 0.01 eV on average and 0.08 at most with a finer k-mesh (15 holes, in PBEsol); by 0.03 eV on average and 0.13 at most with a cutoff of 600 eV and exact projectors (9 holes, in r²SCAN). Between our thin slabs of one compound, the distance of the substrate's own lines from each other varies by up to about 0.4 eV (0.7 in SrTiO₃). No shift of a surface species from a free molecule was checked against measurements, and such a one also has the error of the face's vacuum level. The lines are for this coverage, and include the field of the species in the other cells. In three PBEsol tests outside metals, a quarter of the coverage moved a line by 0.14 to 0.37 eV, or 14 to 27% of the species' change to the vacuum level. A line also depends on its structure: bonds 0.02 Å shorter moved one molecule's Hf 4f by 0.22 eV.", "substrate": {"about": "Its own lines are of a hole on one atom near the clean slab's middle, which is only 4 Å under its outermost atoms, moved by their initial-state shifts to the mean of that element's atoms there.", "binding_energy_eV": {"Al 2p3/2": {"r²SCAN": 77.52, "HSE06": 77.42, "PBEsol": 77.28}, "O 1s": {"r²SCAN": 534.24, "HSE06": 534.16, "PBEsol": 534.34}}, "standard_deviation_of_those_atoms'_levels_in_r²SCAN_eV": {"Al": 0.13, "O": 0.04}, "electronic_permittivity_in_the_slab's_middle_in_r²SCAN": 3.2, "change_of_the_vacuum_level_from_the_clean_face's_in_r²SCAN_eV": 1.42}, "lines": [{"line": "W 4f7/2", "atom": "W1", "which_is": "W in F5W, bonded to 5 F, and to O of the surface", "atoms_like_it_with_itself": 1, "bond_lengths_ang": {"F": [1.86, 1.87, 1.87, 1.88, 1.89], "surface O": [1.78]}, "height_over_the_clean_face's_outermost_heavy_atom_ang": 2.3, "rerun": "So r²SCAN and HSE06 were run again from r²SCAN's own ground state, which stops sooner, with less of that transfer, and those are the values here. Where a transfer is real, the first value may be the better one. PBEsol's correction for the images takes the new dipole too. At first r²SCAN gave 41.08 eV.", "doubt": "Its energy was slow to settle, probably as electrons drifted into a level that the hole pulls down. So every functional's value may include some or all of that transfer, and a measured line may be split, or lie higher. The functionals differ by over 1 eV, which is far more than usual.", "binding_energy_eV": {"r²SCAN": 41.25, "HSE06": 41.78, "PBEsol": 40.6}, "shifts": [{"from": "free WF6's W bonded to 6 F", "eV": {"r²SCAN": -4.62, "HSE06": -4.67, "PBEsol": -4.58}, "initial-state_part_in_r²SCAN_eV": -2.95, "final-state_part_in_r²SCAN_eV": -1.67}], "in_r²SCAN": {"bader_charge_without_and_with_the_hole_e": [3.32, 3.15], "species'_gain_of_bader_electrons_with_the_hole": 0.56, "correction_for_the_hole's_images_already_included_eV": 2.39}}, {"line": "F 1s", "atom": "F2", "which_is": "F in F5W, bonded to W", "atoms_like_it_with_itself": 1, "bond_lengths_ang": {"W": [1.89]}, "height_over_the_clean_face's_outermost_heavy_atom_ang": 4.2, "doubt": "Its energy was slow to settle, probably as electrons drifted into a level that the hole pulls down. So every functional's value may include some or all of that transfer, and a measured line may be split, or lie higher. ", "binding_energy_eV": {"r²SCAN": 688.93, "HSE06": 688.97, "PBEsol": 688.91}, "shifts": [{"from": "free WF6's F bonded to W", "eV": {"r²SCAN": -4.46, "HSE06": -4.49, "PBEsol": -4.43}, "initial-state_part_in_r²SCAN_eV": -3.47, "final-state_part_in_r²SCAN_eV": -0.99}], "in_r²SCAN": {"bader_charge_without_and_with_the_hole_e": [-0.63, 0.05], "species'_gain_of_bader_electrons_with_the_hole": 0.32, "correction_for_the_hole's_images_already_included_eV": 2.65}}, {"line": "F 1s", "atom": "F3", "which_is": "F in F5W, bonded to W", "atoms_like_it_with_itself": 4, "bond_lengths_ang": {"W": [1.88]}, "hydrogen_bonds": ["accepted from O, 1.92 Å from the H"], "height_over_the_clean_face's_outermost_heavy_atom_ang": 2.5, "binding_energy_eV": {"r²SCAN": 689.94, "HSE06": 689.94, "PBEsol": 689.9}, "shifts": [{"from": "free WF6's F bonded to W", "eV": {"r²SCAN": -3.45, "HSE06": -3.51, "PBEsol": -3.44}, "initial-state_part_in_r²SCAN_eV": -2.49, "final-state_part_in_r²SCAN_eV": -0.96}], "in_r²SCAN": {"bader_charge_without_and_with_the_hole_e": [-0.64, 0.04], "species'_gain_of_bader_electrons_with_the_hole": 0.19, "range_of_the_like_atoms'_initial-state_shifts_from_this_one_eV": [0.0, 0.09], "correction_for_the_hole's_images_already_included_eV": 2.51}}, {"line": "O 1s", "atom": "O4", "which_is": "surface O bonded to Al, and to W of the species", "atoms_like_it_with_itself": 1, "bond_lengths_ang": {"Al": [1.97], "species W": [1.78]}, "height_over_the_clean_face's_outermost_heavy_atom_ang": 0.5, "binding_energy_eV": {"r²SCAN": 535.73, "HSE06": 535.77, "PBEsol": 535.76}, "shifts": [{"from": "the substrate's own line", "eV": {"r²SCAN": 1.49, "HSE06": 1.62, "PBEsol": 1.41}, "initial-state_part_in_r²SCAN_eV": 2.02, "final-state_part_in_r²SCAN_eV": -0.53}], "in_r²SCAN": {"bader_charge_without_and_with_the_hole_e": [-1.11, -0.7], "correction_for_the_hole's_images_already_included_eV": 2.41}}, {"line": "Al 2p3/2", "atom": "Al5", "which_is": "surface Al bonded to 5 O", "atoms_like_it_with_itself": 1, "bond_lengths_ang": {"O": [1.8, 1.84, 1.86, 1.86, 1.89]}, "height_over_the_clean_face's_outermost_heavy_atom_ang": -1.4, "binding_energy_eV": {"r²SCAN": 77.9, "HSE06": 77.83, "PBEsol": 77.67}, "shifts": [{"from": "the substrate's own line", "eV": {"r²SCAN": 0.38, "HSE06": 0.41, "PBEsol": 0.39}, "initial-state_part_in_r²SCAN_eV": 0.21, "final-state_part_in_r²SCAN_eV": 0.17}], "in_r²SCAN": {"bader_charge_without_and_with_the_hole_e": [2.5, 2.96], "correction_for_the_hole's_images_already_included_eV": 2.12}}], "agreement_of_the_functionals": {"shifts_whose_sign_they_agree_on": 5, "shifts_whose_sign_they_disagree_on": 0, "their_mean_span": "0.09 eV, or 3% of the shifts' mean size"}, "clean_face's_top_atoms'_binding_energies_in_r²SCAN_eV": ["O bonded to H and 2 Al, 0.0 Å deep: 535.89", "Al bonded to 6 O, 0.9 Å deep: 77.47", "Al bonded to 6 O, 1.2 Å deep: 77.80", "O bonded to 4 Al, 2.2 Å deep: 534.48"], "structure": {"about": "In Å, with z along the outward normal. The atoms with lines are numbered, and the rest of the species and the slab's nearest atoms follow.", "cell_ang": [[12.576, 0.0, 0.0], [-6.288, 10.891, 0.0], [0.0, 0.0, 21.0]], "atoms": ["W1 0.00 0.00 0.00", "F2 0.07 -0.02 1.89", "F3 1.86 0.21 0.17", "O4 0.14 -0.01 -1.78", "Al5 0.28 -1.87 -3.68", "F 0.06 -1.87 0.13", "F -1.85 -0.14 0.10", "F -0.27 1.84 0.14", "O 0.68 -3.41 -4.52", "O 1.39 -0.60 -4.43", "O -1.30 -1.30 -4.48", "O -0.87 -2.58 -2.41", "H -0.56 -2.55 -1.50", "O 1.61 -2.26 -2.40", "H 2.84 0.45 -1.47", "Al 1.17 0.88 -3.20", "H -1.67 2.22 -1.45", "H -2.21 -0.03 -2.27", "H 2.35 -1.63 -2.35", "O 0.77 2.43 -2.36", "O 2.70 0.37 -2.41", "Al 2.06 -3.82 -3.22", "O -2.88 -0.71 -2.36", "Al -2.44 -2.23 -3.21", "H -0.53 4.12 -1.48", "O -1.81 1.94 -2.35", "O -0.24 1.29 -4.42", "H -4.14 1.02 -1.49", "O -2.14 -3.71 -4.48", "Al -0.65 -4.38 -5.35", "O 3.17 -2.88 -4.48", "Al 2.96 -1.25 -5.33"]}, "run_times": ["the ground state of a slab in VASP, in PBEsol and then r²SCAN and then HSE06, with its answer to a field (159 atoms): 3,127 s on 16 vCPUs (Intel Xeon).", "a core hole of a slab in VASP, in PBEsol and then r²SCAN and then HSE06, 5 runs (159 atoms): 1,104 to 2,573 s each on 16 vCPUs (AMD EPYC, Intel Xeon).", "a core hole of a slab in VASP, in r²SCAN and then HSE06 (159 atoms): 1,995 s on 16 vCPUs (AMD EPYC)."]}